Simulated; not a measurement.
{"reaction": "[Sr(H₂O)₉]²⁺ + SO₄²⁻ ⇌ [Sr(SO₄)(H₂O)₇] + 2 H₂O", "what": "Binding of SO₄²⁻, to give Sr(II) with 1 × sulfate, at a net charge of 0", "ligand": {"name": "sulfate", "as_a_neutral_molecule": "H₂SO₄", "SMILES_without_its_movable_protons,_and_with_its_donors_numbered": "[O-:1]S([O-:2])(=[O:3])=[O:4]"}, "about": "An equilibrium in water at 25 °C and infinite dilution, of the sort that decides what wet etches, cleans and polishes dissolve and keep in solution. A complex here has one central atom, and is given in its lowest form found, with whatever number of bound waters that has. Ions and ligands are crossed to fill series, so many of these species would really precipitate, polymerise or react further, or form too slowly to be seen, and none of that is considered.", "series": ["Binding of SO₄²⁻, to give M(II) with 1 × sulfate, at a net charge of 0", "Binding of L, with a charge of −2, to give Sr(II) with 1 × L, at a net charge of 0", "Binding of SO₄²⁻, to give Sr(II) with n × sulfate, at a net charge of +2 − 2n"], "method": {"solvent": "There are two models of the water, both inside a continuum. The fuller one gives each solute 12 explicit outer waters, beyond any that are bound to its centre. The other has no outer waters. The continuum has no hydrogen bonds, and hydrates small or highly charged ions too weakly, so without outer waters a reaction that neutralises charge is often too favourable by many powers of ten.", "structures": "The learned potential OrbMol-v2, with a cheap continuum and corrections from DFT, searched the number of bound waters, the donors, the protons' places, the shape and the conformation. The lowest forms were then relaxed in B3LYP-D4 by PySCF, in C-PCM water with SMD's radii, with def2-SVP on H to F, def2-TZVP on heavier atoms (less the main groups' f functions), and diffuse functions on N, chalcogens and halogens. They were ranked by their free energy in ωB97M-V, the main method, less 8 kJ/mol for each bound water, which is our estimate of its gain from outer waters. The lowest was given outer waters, as were any close second and any likely form with one or two more bound waters, which may last only among outer ones. The lowest of those was then taken, by that method and the potential's vibrations, or by DFT's own where those were in doubt. It's used in every method. The model with no outer waters uses the form from which that cluster was begun, which needn't be its own lowest. Except under its clusters, a species is described below as it is with no outer waters.", "outer_waters": "The learned potential searched about 250 arrangements of the outer waters on that form, and B3LYP-D4 relaxed the whole of the likeliest cluster in which the solute keeps its protons and ligands. Its vibrations are from one-sided differences of DFT's forces, less the potential's estimate of their anharmonic error. A solute X has the chemical potential of X(H₂O)₁₂, less that of (H₂O)₁₂ at a twelfth of the liquid's concentration. One minimum so stands for the liquid's many arrangements. Bound waters may come off as it relaxes, which leaves more than 12 outer ones, and those further ones are subtracted at water's own chemical potential. The solute's conformation isn't searched again among the waters, so it may keep an inner hydrogen bond that they would really open. A free ligand, or an ion with only water's ligands, usually has the mean of two or three independent searches. Any CCSD(T) value with outer waters is ωB97M-V's, plus what CCSD(T) changes in the reaction without them, in which each proton is for this counted as H₃O⁺ less H₂O. There is none if a species has another form among the waters.", "free_energies": "All methods share the terms for nuclear motion: a rigid rotor with B3LYP-D4's unscaled harmonic vibrations, from differences of its forces, with Grimme's free-rotor entropy for modes under about 100 cm⁻¹. Small imaginary wavenumbers, which waters' nearly free turns often give, count as real. The terms include the spin's multiplicity and the symmetry number, which for a complex and its clusters is that of its donors on the nearest ideal polyhedron, halved if it's chiral and its ligand isn't. A linear complex has the whole molecule's, if that is larger. Other forms, conformers and orbital degeneracy aren't counted. Solutes are at 1 mol/L, and water is the pure liquid.", "energies": "Final energies are single points by PySCF, in the def2-TZVPD basis with density fitting, in SMD's continuum of water at 25 °C, with SMD18's radii for Br and I and at least 2 Å for each metal. Elements past Kr have def2's scalar-relativistic core potentials, and there is no other relativity, no spin–orbit coupling and no counterpoise correction. The second continuum is C-PCM, with 1.2 times the van der Waals radii (1.32 Å for H, and at least 2.4 Å for metals) and no surface tensions. The values in a vacuum are on the same structures. There most ions with two or more negative charges don't bind their last electrons, which only the basis holds in.", "water": "With outer waters, a water molecule's chemical potential is the step from (H₂O)₁₂ to (H₂O)₁₃, by the means of about 16 searches of each. Without them, it's that of one molecule in the continuum, at 55.34 mol/L.", "properties": "Charges, spins and Wiberg's bond orders are of ωB97M-V's orbitals in SMD, in intrinsic atomic orbitals that are built on the free atoms' Hartree–Fock orbitals. The frontier levels are that calculation's too, where the lowest empty one is often a diffuse state, and the dipole is about the centre of mass.", "tests": "Of 464 species that were searched again with twice the starts, 13 came out over 14 kJ/mol lower with outer waters, which is 2.5 powers of ten in a constant, and 13 as much higher. The largest fall was 25 kJ/mol. Of 925 searches of outer waters on ions that had several, 1 ended over 25 kJ/mol above their middle one, or the lower of two. Such a stray is left out, but wouldn't be noticed in a complex with a ligand, which nearly always has only one. In 189 reactions with no outer waters, ωB97M-V/def2-QZVPPD was 2.9 kJ/mol from the main method on average (4.2% of their free energies' mean size). In 189 reactions with no outer waters, ωB97M-V by Psi4 was 0.9 kJ/mol from the main method on average (1.3% of their free energies' mean size).", "runs": "The runs below include those on rival forms, whose warnings needn't apply to the forms that are used."}, "results": [{"model": "with 12 outer waters", "equation": "[Sr(H₂O)₉]²⁺ + SO₄²⁻ ⇌ [Sr(SO₄)(H₂O)₇] + 2 H₂O", "known_error": "Against 553 binding constants that were measured, or follow from measured constants, ωB97M-V's values with 12 outer waters were 2.5 powers of ten off on average (50% of their mean size), with a mean error of +1.8. The other methods' average misses were: PBE0-D3(BJ) 3.3, r²SCAN-D4 2.9, CCSD(T) 2.5 (on 131). Between like-charged cases that differ only in the ion or the ligand, the 2741 changes were off by 67% of their measured mean size, and 92% of the 1754 of a power of ten or more had the right sign. Within one oxidation state, the 2708 changes were off by 67% of their measured mean size, and 92% of the 1736 of a power of ten or more had the right sign. The check of ωB97M-V, whose marks were 2 powers of ten, 50% and 85%, was missed. For the 270 with a ligand that we class, like this one, as binding by one donor, the mean error was +0.3, with a standard deviation of 1.9. For the 77 with this case's charges, the mean error was +2.1, with a standard deviation of 2.1. For the 11 with this ion, the mean error was +0.3, with a standard deviation of 3.9. For the 24 with this ligand, the mean error was +0.9, with a standard deviation of 1.7.", "scatter": "Independent searches of one solute's outer waters scatter by about 6 kJ/mol, which here is a standard deviation of about 1.4 in the value.", "log₁₀ K of binding": {"ωB97M-V": 0.6, "PBE0-D3(BJ)": 2.2, "r²SCAN-D4": 1.4}, "agreement": "The 3 methods agree in sign, and span 1.6. They share the structures and the model of the water, whose errors aren't in that spread."}, {"model": "with no outer waters", "equation": "[Sr(H₂O)₉]²⁺ + SO₄²⁻ ⇌ [Sr(SO₄)(H₂O)₇] + 2 H₂O", "known_error": "Against 553 binding constants that were measured, or follow from measured constants, ωB97M-V's values with no outer waters were 9.3 powers of ten off on average (185% of their mean size), with a mean error of +9.3. The other methods' average misses were: PBE0-D3(BJ) 10.0, r²SCAN-D4 10.1, LC-ωPBE-D3(BJ) 10.4, CCSD(T) 9.1 (on 188). Between like-charged cases that differ only in the ion or the ligand, the 2741 changes were off by 121% of their measured mean size, and 93% of the 1754 of a power of ten or more had the right sign. Within one oxidation state, the 2708 changes were off by 120% of their measured mean size, and 93% of the 1736 of a power of ten or more had the right sign. The check of ωB97M-V, whose marks were 2 powers of ten, 50% and 85%, was missed. For the 270 with a ligand that we class, like this one, as binding by one donor, the mean error was +6.9, with a standard deviation of 5.1. For the 77 with this case's charges, the mean error was +10.2, with a standard deviation of 3.4. For the 11 with this ion, the mean error was +4.6, with a standard deviation of 4.9. For the 24 with this ligand, the mean error was +8.6, with a standard deviation of 3.5.", "log₁₀ K of binding": {"ωB97M-V": 6.3, "PBE0-D3(BJ)": 8.0, "r²SCAN-D4": 7.3, "LC-ωPBE-D3(BJ)": 7.2}, "agreement": "The 4 methods agree in sign, and span 1.7, or 27% of ωB97M-V's value. They share the structures and the model of the water, whose errors aren't in that spread.", "in_another_continuum": {"ωB97M-V in C-PCM": 10.1}}], "free_energy's_parts_kJ_per_mol": {"ωB97M-V energy in a vacuum": -1402.9, "ωB97M-V SMD solvation": 1357.3, "B3LYP-D4 nuclear motion, with spin and symmetry": 9.7, "total with no outer waters": -35.8, "ωB97M-V change to the model with outer waters": 32.3, "total with 12 outer waters": -3.6}, "species": [{"species": "[Sr(H₂O)₉]²⁺", "spin": "singlet", "coordination_number": 9, "shape": "tricapped trigonal prismatic", "bonds_to_the_centre": [{"donor": "H₂O", "B3LYP-D4_lengths_Å": [2.649, 2.651, 2.651, 2.652, 2.655, 2.657, 2.689, 2.695, 2.705], "ωB97M-V_bond_orders": [0.05, 0.05, 0.05, 0.05, 0.05, 0.05, 0.04, 0.04, 0.04]}], "ωB97M-V_charges_e": {"Sr": 1.78, "H₂O, on average": 0.02}, "most_positive_proton": {"on": "O", "ωB97M-V_charge_e": 0.421, "B3LYP-D4_bond_length_Å": 0.969}, "ωB97M-V_levels_eV": {"highest filled": -11.911, "lowest empty": 0.243}, "ωB97M-V_dipole_D": 2.16, "ωB97M-V_SMD_solvation_energy_kJ_per_mol": -810.6, "B3LYP-D4_zero_point_energy_kJ_per_mol": 547.8, "B3LYP-D4_symmetric_stretch_of_the_bonds_to_the_centre_cm⁻¹": 219, "symmetry_number": 6, "searched": {"relaxations by the learned potential": 264, "constitutions ranked by DFT": 10, "forms that DFT began to relax": 6}, "other_forms": [{"form": "[Sr(H₂O)₈]²⁺", "spin": "singlet", "shape": "square antiprismatic", "donors": {"H₂O": 8}, "free_energy_above_it_with_no_outer_waters_kJ_per_mol": {"ωB97M-V": 1.1, "PBE0-D3(BJ)": -2.7, "r²SCAN-D4": 2.9, "LC-ωPBE-D3(BJ)": -4.3}}, {"form": "[Sr(H₂O)₇]²⁺", "spin": "singlet", "shape": "capped trigonal prismatic", "donors": {"H₂O": 7}, "free_energy_above_it_with_no_outer_waters_kJ_per_mol": {"ωB97M-V": 0.8, "PBE0-D3(BJ)": -6.0, "r²SCAN-D4": 3.9, "LC-ωPBE-D3(BJ)": -8.9}}], "forms_compared_with_outer_waters": {"about": "Each is from its own search, and as DFT left it. Their free energies are by ωB97M-V and the learned potential's vibrations, and are unsure by about 10 kJ/mol. ", "forms": [{"form": "[Sr(H₂O)₉]²⁺", "spin": "singlet", "shape": "capped square antiprismatic", "donors": {"H₂O": 9}, "free_energy_kJ_per_mol": 0}, {"form": "[Sr(H₂O)₇]²⁺", "spin": "singlet", "shape": "capped trigonal prismatic", "donors": {"H₂O": 7}, "free_energy_kJ_per_mol": 7}]}, "its_clusters_with_outer_waters": [{"hydrogen_bonds_given_to_the_outer_waters": 16, "hydrogen_bonds_taken_from_them": 8, "ωB97M-V_charge_on_them_e": 0.35, "B3LYP-D4_bonds_to_the_centre_Å": {"H₂O": [2.667, 2.672, 2.692, 2.709, 2.725, 2.726, 2.738, 2.742, 2.793]}, "ωB97M-V_chemical_potential_less_that_with_no_outer_waters_kJ_per_mol": 20.3}, {"hydrogen_bonds_given_to_the_outer_waters": 15, "hydrogen_bonds_taken_from_them": 6, "ωB97M-V_charge_on_them_e": 0.44, "B3LYP-D4_bonds_to_the_centre_Å": {"H₂O": [2.648, 2.669, 2.695, 2.701, 2.701, 2.717, 2.749, 2.789, 2.792]}, "ωB97M-V_chemical_potential_less_that_with_no_outer_waters_kJ_per_mol": 24.8}]}, {"species": "SO₄²⁻", "spin": "singlet", "ωB97M-V_most_negative_donor's_charge_e": -1.14, "ωB97M-V_levels_eV": {"highest filled": -9.054, "lowest empty": 1.174}, "ωB97M-V_dipole_D": 0.01, "ωB97M-V_SMD_solvation_energy_kJ_per_mol": -984.4, "B3LYP-D4_zero_point_energy_kJ_per_mol": 39.5, "symmetry_number": 12, "searched": {"relaxations by the learned potential": 176, "constitutions ranked by DFT": 1, "forms that DFT began to relax": 1}, "its_clusters_with_outer_waters": [{"hydrogen_bonds_given_to_the_outer_waters": 0, "hydrogen_bonds_taken_from_them": 10, "ωB97M-V_charge_on_them_e": -0.57, "ωB97M-V_chemical_potential_less_that_with_no_outer_waters_kJ_per_mol": -30.4}, {"hydrogen_bonds_given_to_the_outer_waters": 0, "hydrogen_bonds_taken_from_them": 9, "ωB97M-V_charge_on_them_e": -0.55, "ωB97M-V_chemical_potential_less_that_with_no_outer_waters_kJ_per_mol": -24.2}, {"hydrogen_bonds_given_to_the_outer_waters": 0, "hydrogen_bonds_taken_from_them": 10, "ωB97M-V_charge_on_them_e": -0.57, "ωB97M-V_chemical_potential_less_that_with_no_outer_waters_kJ_per_mol": -30.1}]}, {"species": "[Sr(SO₄)(H₂O)₇]", "spin": "singlet", "coordination_number": 8, "shape": "dodecahedral", "bonds_to_the_centre": [{"donor": "sulfuryl O of SO₄", "B3LYP-D4_lengths_Å": [2.629], "ωB97M-V_bond_orders": [0.05]}, {"donor": "H₂O", "B3LYP-D4_lengths_Å": [2.586, 2.604, 2.61, 2.617, 2.618, 2.633, 2.702], "ωB97M-V_bond_orders": [0.06, 0.05, 0.05, 0.05, 0.05, 0.05, 0.04]}], "ωB97M-V_charges_e": {"Sr": 1.78, "SO₄": -1.74, "H₂O, on average": -0.01}, "most_positive_proton": {"on": "O", "ωB97M-V_charge_e": 0.425, "B3LYP-D4_bond_length_Å": 0.97}, "ωB97M-V_levels_eV": {"highest filled": -9.703, "lowest empty": 0.372}, "ωB97M-V_dipole_D": 32.16, "ωB97M-V_SMD_solvation_energy_kJ_per_mol": -376.0, "B3LYP-D4_zero_point_energy_kJ_per_mol": 478.7, "symmetry_number": 1, "searched": {"relaxations by the learned potential": 660, "constitutions ranked by DFT": 46, "forms that DFT began to relax": 21}, "other_forms": [{"form": "[Sr(SO₄)(H₂O)₆]", "spin": "singlet", "shape": "pentagonal bipyramidal", "donors": {"sulfuryl O of SO₄": 1, "H₂O": 6}, "free_energy_above_it_with_no_outer_waters_kJ_per_mol": {"ωB97M-V": -0.5, "PBE0-D3(BJ)": -2.4, "r²SCAN-D4": 1.6, "LC-ωPBE-D3(BJ)": -4.4}}, {"form": "[Sr(SO₄)(H₂O)₅]", "spin": "singlet", "shape": "pentagonal bipyramidal", "donors": {"sulfuryl O of SO₄": 2, "H₂O": 5}, "free_energy_above_it_with_no_outer_waters_kJ_per_mol": {"ωB97M-V": 0.5, "PBE0-D3(BJ)": 1.5, "r²SCAN-D4": 6.0, "LC-ωPBE-D3(BJ)": -5.2}}], "B3LYP-D4_harmonic_wavenumbers_cm⁻¹": "28i 27 46 49 53 66 68 71 75 83 90 94 97 106 110 120 125 129 142 148 181 183 186 192 198 207 215 218 224 229 235 242 261 292 296 345 347 365 369 381 420 446 501 509 578 588 601 629 801 838 952 1022 1030 1108 1574 1576 1577 1578 1579 1598 1603 3260 3274 3562 3767 3768 3770 3772 3822 3823 3824 3847 3847 3847 3851", "B3LYP-D4_atoms_Å": "Sr 0.000 0.000 0.000; O -1.545 -1.575 1.429; S -2.686 -1.239 2.345; O -3.724 -0.515 1.552; O -2.168 -0.341 3.419; O -3.250 -2.468 2.926; O 0.161 2.496 -0.774; O 1.386 -2.174 0.447; O 0.981 -0.167 -2.406; O -1.372 -1.969 -1.241; O -2.413 0.957 -0.277; O 2.501 0.718 0.406; O -0.027 0.934 2.411; H -1.778 -2.124 -0.362; H -0.558 3.139 -0.676; H 0.976 3.014 -0.692; H 0.976 -2.928 0.898; H 2.280 -2.115 0.816; H 1.117 -1.020 -2.846; H 1.699 0.400 -2.727; H -2.108 -1.739 -1.828; H -2.996 0.482 0.374; H -2.585 1.900 -0.142; H 3.128 0.811 -0.327; H 2.718 1.443 1.012; H -0.813 0.544 2.879; H -0.036 1.880 2.618", "forms_compared_with_outer_waters": {"about": "Each is from its own search, and as DFT left it. Their free energies are by ωB97M-V and the learned potential's vibrations, and are unsure by about 10 kJ/mol. ", "forms": [{"form": "[Sr(SO₄)(H₂O)₇]", "spin": "singlet", "shape": "capped square antiprismatic", "donors": {"sulfuryl O of SO₄": 2, "H₂O": 7}, "free_energy_kJ_per_mol": 0}, {"form": "[Sr(SO₄)(H₂O)₆]", "spin": "singlet", "shape": "dodecahedral", "donors": {"sulfuryl O of SO₄": 2, "H₂O": 6}, "free_energy_kJ_per_mol": 28}]}, "its_clusters_with_outer_waters": [{"its_form_in_this_cluster": {"form": "[Sr(SO₄)(H₂O)₇]", "spin": "singlet", "shape": "capped square antiprismatic", "donors": {"sulfuryl O of SO₄": 2, "H₂O": 7}}, "hydrogen_bonds_given_to_the_outer_waters": 8, "hydrogen_bonds_taken_from_them": 10, "ωB97M-V_charge_on_them_e": -0.13, "B3LYP-D4_bonds_to_the_centre_Å": {"sulfuryl O of SO₄": [2.648, 2.713], "H₂O": [2.644, 2.674, 2.684, 2.707, 2.715, 2.772, 2.78]}, "ωB97M-V_chemical_potential_less_that_with_no_outer_waters_kJ_per_mol": 8.5}], "the_first_cluster's_B3LYP-D4_atoms_Å": "Sr 0.000 0.000 0.000; O -0.677 -1.375 2.159; S -2.067 -0.873 2.392; O -2.470 -0.200 1.105; O -2.058 0.133 3.478; O -2.974 -1.992 2.690; O 0.770 2.565 -0.715; O 1.444 -2.262 0.043; O 1.348 -0.002 -2.275; O -1.234 -1.984 -1.365; O -1.709 1.194 -1.740; O 2.357 0.376 1.205; O -0.234 1.760 2.138; H -1.699 -2.607 -0.756; H -0.040 3.113 -0.784; H 1.153 2.570 -1.607; H 2.330 -2.270 0.433; H 1.553 -2.621 -0.861; H 1.412 -0.921 -2.609; H 2.275 0.304 -2.102; H -1.951 -1.644 -1.944; H -1.908 2.089 -1.386; H -1.172 1.365 -2.530; H 3.126 -0.102 0.862; H 2.625 1.328 1.246; H -0.856 1.328 2.770; H 0.620 1.768 2.598; O 3.791 1.122 -1.779; H 3.771 1.385 -0.846; H 3.648 1.964 -2.280; O -3.354 -0.732 -2.705; H -3.573 -0.650 -3.645; H -2.905 0.108 -2.447; O 2.680 3.069 1.162; H 3.478 3.440 0.756; H 2.002 3.057 0.444; O -1.024 4.370 1.864; H -0.228 4.923 1.885; H -0.701 3.448 2.026; O 3.136 3.348 -3.236; H 2.353 2.921 -3.667; H 3.737 3.573 -3.961; O 1.015 -2.740 -2.674; H 0.993 -3.436 -3.346; H 0.090 -2.631 -2.341; O 0.987 1.957 -4.201; H 0.976 1.223 -3.540; H 0.154 2.437 -4.080; O -3.829 2.207 0.909; H -3.339 1.363 1.023; H -3.245 2.753 0.352; O -1.812 3.751 -0.618; H -2.086 4.513 -1.150; H -1.559 4.108 0.278; O 1.559 -0.743 3.679; H 0.696 -1.017 3.299; H 1.982 -0.302 2.913; O -2.898 -3.545 0.269; H -2.798 -3.228 1.190; H -3.631 -2.973 -0.053; O -4.603 -1.372 -0.300; H -3.920 -0.917 0.241; H -4.337 -1.162 -1.220"}], "run_times": ["a search by a learned potential (OrbMol-v2, with a cheap continuum), with single points by B3LYP-D4 in C-PCM water in PySCF, 3 runs (3 to 28 atoms): 18 to 213 s each on 8 vCPUs (AMD EPYC, Intel Xeon).", "relaxation of the likeliest forms by B3LYP-D4 in C-PCM water, in PySCF, 2 runs (24 to 28 atoms): 1,068 to 1,477 s each on 8 vCPUs (AMD EPYC).", "a search by a learned potential (OrbMol-v2, with a cheap continuum), with single points and forces by B3LYP-D4 in C-PCM water in PySCF (28 atoms): 364 s on 8 vCPUs (AMD EPYC).", "relaxation of the likeliest forms by B3LYP-D4 in C-PCM water, in PySCF, 2 runs (3 to 5 atoms): 17 to 28 s each on 4 vCPUs (AMD EPYC).", "vibrations by B3LYP-D4 in C-PCM water, in PySCF, 2 runs (3 to 5 atoms): 5 to 33 s each on 4 vCPUs (AMD EPYC).", "def2-TZVPD single points in PySCF, in four functionals in SMD water, and in ωB97M-V also in C-PCM and a vacuum, 13 runs (3 to 28 atoms): 11 to 1,188 s each on 4 vCPUs (AMD EPYC, Intel Xeon).", "vibrations by B3LYP-D4 in C-PCM water, in PySCF, 6 runs (21 to 28 atoms): 413 to 1,218 s each on 16 vCPUs (AMD EPYC, Intel Xeon).", "a search of outer waters by a learned potential (OrbMol-v2, with a cheap continuum), 9 runs (41 to 64 atoms): 677 to 1,968 s each on 32 vCPUs (AMD EPYC, Intel Xeon).", "relaxation with outer waters by B3LYP-D4 in C-PCM water, in PySCF, 7 runs (41 to 64 atoms): 546 to 979 s each on 16 vCPUs (AMD EPYC, Intel Xeon).", "def2-TZVPD single points in PySCF, in three functionals in SMD water, 4 runs (60 to 64 atoms): 872 to 1,218 s each on 32 vCPUs (AMD EPYC, Intel Xeon).", "def2-TZVPD single points in PySCF, in three functionals in SMD water, 5 runs (41 to 58 atoms): 486 to 1,082 s each on 16 vCPUs (AMD EPYC).", "vibrations with outer waters by B3LYP-D4 in C-PCM water, in PySCF, 13 runs (41 to 64 atoms): 1,433 to 3,653 s each on 32 vCPUs (AMD EPYC, Intel Xeon).", "a search by a learned potential (OrbMol-v2, with a cheap continuum), with single points by B3LYP-D4 in C-PCM water in PySCF (30 atoms): 557 s on 16 vCPUs (AMD EPYC).", "relaxation of the likeliest forms by B3LYP-D4 in C-PCM water, in PySCF, 2 runs (27 atoms): 865 to 1,633 s each on 16 vCPUs (AMD EPYC).", "a search by a learned potential (OrbMol-v2, with a cheap continuum), with single points and forces by B3LYP-D4 in C-PCM water in PySCF, 2 runs (24 to 27 atoms): 560 to 752 s each on 16 vCPUs (AMD EPYC).", "def2-TZVPD single points in PySCF, in four functionals in SMD water, and in ωB97M-V also in C-PCM and a vacuum, 3 runs (27 atoms): 650 to 1,032 s each on 8 vCPUs (AMD EPYC, Intel Xeon).", "relaxation with outer waters by B3LYP-D4 in C-PCM water, in PySCF, 2 runs (60 to 63 atoms): 1,337 to 1,969 s each on 32 vCPUs (Intel Xeon)."]}